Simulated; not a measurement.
{"formula": "LiLa2Fe2Po2O12", "space_group": "P3", "property": "magnetic ordering temperature, exchange couplings and magnons", "method": {"name": "r²SCAN+U (U = 2.5 eV on Fe) fit to collinear orders' energies, with a classical Monte Carlo", "program": "The DFT code and UppASD 6.0.2", "known_error": "On oxides and fluorides with a U it was mostly too low, and came within a quarter of the measured ordering temperature for 7 of 9 in our first test but only 1 of 11 in a second, where it gave 0.1 to 2 times the measured one, and it was far too high for a ferromagnetic iodide."}, "notes": ["These values belong to the calculated collinear order, which may well not be the real one, and another order would have others.", "The couplings are from the energies of collinear orders, with the relaxed crystal held. 13 runs were made, in cells of up to 38 atoms. The k-meshes have 48 to 75 points.", "The model leaves out anisotropy, which can hold a collinear order against a small gain.", "The Curie–Weiss temperature is much rougher than an ordering temperature, and can have the wrong sign where couplings compete.", "A coupling's neighbours are the number of such pairs that an atom of its first site has, on average.", "With a U the couplings and magnons may still be too strong. Classical spins order too low, which can hide that in the temperature.", "An element's sites are numbered as they come in the structure.", "The values leave out spin–orbit coupling.", "The remaining notes are on the crystal's structure and ground state.", "Nearly all the compounds of Po from which the hull is built are copies of like elements' compounds, so a missing competing phase is likelier than usual.", "Without spin–orbit coupling, the gap in r²SCAN+U of a compound of Pb, Bi or Po can be far wider than the real one, as it is in PbTe and Bi₂Te₃.", "r²SCAN+U can choose the wrong magnetic order, or give one to a crystal that really has none."], "caution": "Some of these results are doubtful; see the notes after them.", "structure": {"cell": {"a": 5.406, "c": 10.363}, "sites": [["Li", "1a", 0, 0, -0.0037], ["La", "1b", "1/3", "2/3", 0.0121], ["La", "1b", "1/3", "2/3", 0.5241], ["Fe", "1a", 0, 0, 0.7483], ["Fe", "1c", "2/3", "1/3", 0.2563], ["Po", "1a", 0, 0, 0.2725], ["Po", "1c", "2/3", "1/3", 0.7739], ["O", "3d", 0.3221, 0.0452, 0.1496], ["O", "3d", 0.3418, 0.3055, 0.3701], ["O", "3d", 0.3043, 0.2885, 0.8818], ["O", "3d", 0.3285, 0.0265, 0.6562]], "relaxed_in": "r²SCAN+U (U = 2.5 eV on Fe)", "starting_structure": "a guess, made by putting other elements into another crystal's structure, with its cell estimated from like compounds, by learned potentials and a fit to DFT's volumes"}, "values": {"curie_temperature_K": null, "mean_field_temperature_K": null, "curie_weiss_temperature_K": 80, "model_keeps_the_order": false, "magnon_bandwidth_meV": null, "mean_spins_with_what_they_induce_μB": {"Fe1": 4.0, "Fe2": 5.0}, "chief_couplings": [{"pair": "Fe1–Fe1", "distance_Å": 5.41, "neighbours": 6, "J_meV": 9.5}, {"pair": "Fe2–Fe2", "distance_Å": 5.41, "neighbours": 6, "J_meV": -0.47}, {"pair": "Fe1–Fe2", "distance_Å": 5.98, "neighbours": 3, "J_meV": 0.08}, {"pair": "Fe1–Fe2", "distance_Å": 6.12, "neighbours": 3, "J_meV": 0.08}, {"pair": "Fe1–Fe2", "distance_Å": 8.06, "neighbours": 3, "J_meV": -0.15}, {"pair": "Fe1–Fe2", "distance_Å": 8.17, "neighbours": 3, "J_meV": 0.02}]}, "ground_state": {"method": "r²SCAN+U", "program": "dft", "energy_above_hull_meV_per_atom": 78, "magnetic_order": "ferromagnetic", "kind_of_order_is_decided_in_this_method": false}, "notes_on_the_results": {"notes": ["They are fitted to E = −Σ J e·e over pairs of unit vectors, so a positive J favours parallel spins. There are 6 couplings, out to 8.2 Å, which take in those of longer bonds. The fit misses the energies by 0.02 meV per spin, where those energies span 20 meV per spin. One of the orders lies 0.89 meV per spin below the calculated order.", "All of one atom's couplings add up to: Fe1 +57.2, Fe2 −2.73 meV.", "Cooled in UppASD, the model ends in a spiral or canted state, 1.0 meV per spin below this order. That gain is 7.0% of the cooled state's energy. In that state the Fe2–Fe2 pairs at 5.41 Å that are parallel in this order have a mean cosine of −0.48, and the Fe1–Fe2 pairs at 8.06 Å that are parallel in this order have a mean cosine of −0.11.", "In a classical Monte Carlo (UppASD) the cooled state orders at 108 K, against 221 K in mean field. Since that state isn't the collinear order that was calculated, neither of its temperatures is given as a value. In one direction its order has next to no stiffness, since its layers or chains are hardly coupled or since couplings cancel, and a lone layer or chain of such spins never quite orders. So the Monte Carlo's figure is only an estimate: the temperature at which the order spreads across the finite sample that was simulated, or across one of its layers. Whether and where the real crystal orders would depend on its anisotropy and on quantum fluctuations, which are left out.", "With the same couplings, quantum spins that all had one S would have mean-field and Curie–Weiss temperatures (S + 1)/S times as large as these classical ones. But the model's moments differ in size, and if the real spins do too, no such factor holds.", "The remaining notes are on the crystal's structure and ground state.", "The magnetic order is undecided, since the lowest states are too close to rank with confidence."]}, "run_times": {"this_property": ["r²SCAN+U single point, 13 runs (spin-polarised): from 20 s (19 atoms, 75 k-points) to 3.8 min (38 atoms, 48 k-points) on 16 vCPUs (Intel Xeon), summing to 22 min.", "UppASD, classical Heisenberg Monte Carlo temperature scan with the model's ground state (2 spins and 18 couplings per cell, supercells of some thousands of spins): 2.7 min on 16 vCPUs (AMD EPYC).", "Together these used 6.5 vCPU-hours."]}}